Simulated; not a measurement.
{"formula": "Ag8GeS6", "space_group": "Pna2_1", "property": "a calculation that gave no result", "of": "a U for most anions' p and metals' d shells, and the gap", "method": {"name": "ACBN0, starting from the crystal as relaxed in r²SCAN", "program": "Octopus 16.4", "in_general": "ACBN0 gives most anions' p shells and most metals' filled or filling d shells a U, from their Hartree–Fock energy, self-consistently in PBEsol without spin–orbit coupling. Its orbitals aren't orthogonalised, which can change gaps by 1 eV. A magnet starts from its ground state's order, and its orbitals' states aren't searched. On 67 crystals, four magnetic, our tests missed measured gaps by 0.5 eV on average, and by up to 2.4. Our own scripts read the gaps from them."}, "notes": ["Its times may leave out other runs that it had begun."], "structure": {"cell": {"a": 15.187, "b": 7.489, "c": 10.618}, "sites": [["Ag", "4a", 0.0137, 0.0175, 0], ["Ag", "4a", 0.059, 0.2337, 0.2236], ["Ag", "4a", 0.0683, 0.5725, 0.9048], ["Ag", "4a", 0.0911, 0.6064, 0.5825], ["Ag", "4a", 0.1324, 0.2698, 0.7582], ["Ag", "4a", 0.2234, 0.0057, 0.9714], ["Ag", "4a", 0.2305, 0.8765, 0.5755], ["Ag", "4a", 0.2407, 0.6353, 0.7945], ["Ge", "4a", 0.1234, 0.7317, 0.2372], ["S", "4a", 0.004, 0.7274, 0.1164], ["S", "4a", 0.1139, 0.8259, 0.7549], ["S", "4a", 0.1204, 0.2709, -0.0056], ["S", "4a", 0.1217, 0.4942, 0.3631], ["S", "4a", 0.1276, 0.9727, 0.3612], ["S", "4a", 0.2402, 0.7286, 0.1125]], "relaxed_in": "r²SCAN", "starting_structure": "a measured one from the Crystallography Open Database"}, "notes_on_the_results": {"notes": ["The calculation was stopped at our limit on time or memory, which doesn't show that ACBN0 fails here."]}, "run_times": {"this_calculation": ["Octopus, PBEsol ACBN0 self-consistent DFT+U ground state, unfinished (60 atoms, 2×2×2 k-mesh, 44×64×90 real-space grid): 1.8 h on 60 vCPUs (Intel Xeon)."]}}